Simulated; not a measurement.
{"formula": "AuSbOS", "space_group": "P2_1", "property": "orbital make-up of the electronic states", "method": {"name": "r²SCAN, with Löwdin's projections of the states", "program": "our DFT code", "known_error": "In our tests on 61 crystals, our DFT code and VASP agreed within 0.05 eV on a centre and 1 point on a share nine times in ten, but another choice of orbitals often changes a share by 10 to 60% of itself, and typically moves a centre by 0.1 eV, or by 0.3 for an early metal's d and 0.7 for a metal's p."}, "notes": ["Our DFT code projects the states on free atoms' orbitals, made orthogonal by Löwdin's method, and our own script averages over energy, so counts and shares are approximate.", "A shell's centre is the mean energy of the middle 80% of its filled states, over all its element's atoms, and its marks are the means around their 10% and 90% points. Its count includes its share of the bonds, so a formally empty shell has one too.", "What a shell has below the lowest energy that is counted, as in the 2s bands of N, O and F, is left out, so its count can be short.", "Energies are from the valence-band top, and states are counted down to −12 eV, or −17 for Sb 5s. A shell may have gaps between its marks, so its centre is a mean and needn't be a level. Weight in a distant band can pull a mark far out, and the centre too.", "The shares of the highest filled and the lowest empty state are means over any states that are degenerate with them. Those within 0.3 eV can differ, since a flatter band nearby can outweigh that state.", "The rest of the states lies in shells that aren't named, such as most elements' outer s, or in no orbital, as between the atoms. At the lowest empty state it is so large that the named shells are a poor description. Most metals' empty p shells aren't projected on, so their neighbours' counts and shares take in part of that weight.", "These states are calculated without spin–orbit coupling, which would split Au 5d and Sb 5p.", "The remaining notes are on the crystal's structure and ground state.", "In our tests on compounds of Rh, Ir, Pd, Pt or Au with oxygen or a halogen, the gap in r²SCAN was typically 30 to 50% narrower than HSE06's, which may itself be too wide.", "With spin–orbit coupling a gap in r²SCAN is usually too narrow, so it needn't be nearer the real one than the gap without."], "caution": "The crystal's structure or ground state is in some doubt; see the notes after the results.", "values": {"filled_shells": {"Au 5d": {"electrons_per_atom": 9.6, "centre_eV": -2.72, "lower_mark_eV": -4.7, "upper_mark_eV": -1.2}, "Sb 5s": {"electrons_per_atom": 1.6, "centre_eV": -7.12, "lower_mark_eV": -10.6, "upper_mark_eV": -1.3}, "Sb 5p": {"electrons_per_atom": 1.7, "centre_eV": -3.59, "lower_mark_eV": -6.0, "upper_mark_eV": -0.8}, "O 2p": {"electrons_per_atom": 5.0, "centre_eV": -3.66, "lower_mark_eV": -7.5, "upper_mark_eV": -1.6}, "S 3p": {"electrons_per_atom": 4.6, "centre_eV": -3.13, "lower_mark_eV": -6.2, "upper_mark_eV": -0.6}}, "shares_within_0.3_eV_of_the_valence_band_top_percent": {"Au 5d": 36, "S 3p": 31, "O 2p": 5, "Sb 5p": 5, "Sb 5s": 3, "the rest": 19}, "shares_within_0.3_eV_of_the_conduction_band_bottom_percent": {"Sb 5p": 39, "S 3p": 15, "O 2p": 4, "Au 5d": 3, "Sb 5s": 3, "the rest": 36}, "shares_of_the_highest_filled_state_percent": {"Au 5d": 42, "S 3p": 29, "Sb 5p": 2, "O 2p": 1, "the rest": 26}, "shares_of_the_lowest_empty_state_percent": {"Sb 5p": 26, "S 3p": 16, "O 2p": 6, "Sb 5s": 5, "Au 5d": 3, "the rest": 44}}, "structure": {"cell": {"a": 6.814, "b": 4.277, "c": 13.51, "beta": 102.5}, "sites": [["Au", "2a", 0.0589, 0, 0.1747], ["Au", "2a", 0.3298, 0.2059, -0.0047], ["Sb", "2a", 0.0282, 0.2358, 0.4083], ["Sb", "2a", 0.4317, 0.3714, 0.7138], ["O", "2a", 0.0142, 0.2018, 0.5553], ["O", "2a", 0.2629, 0.7151, 0.6438], ["S", "2a", 0.2046, 0.1693, 0.8225], ["S", "2a", 0.3538, 0.2556, 0.1675]], "relaxed_in": "r²SCAN", "starting_structure": "a calculated one from the Open Quantum Materials Database"}, "ground_state": {"method": "r²SCAN", "program": "our DFT code", "energy_above_hull_meV_per_atom": 49, "magnetic_order": "none"}, "notes_on_the_results": {"notes": ["The remaining notes are on the crystal's structure and ground state.", "The crystal's relaxation moved far from the starting structure."]}, "run_times": {"this_property": ["Our DFT code, r²SCAN single point with density of states (16 atoms, 72 k-points, 585-point k-mesh for the density of states): 61 s on 16 vCPUs (AMD EPYC)."]}}